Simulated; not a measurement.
{"formula": "La4IrTe3", "space_group": "Cmmm", "property": "optical response and colour of a metal", "method": {"name": "r²SCAN+rVV10", "program": "dft", "known_error": "In our tests on 21 metals, its reflectance near 633 nm missed the measured one by 4 percentage points in the median, but by 19 to 28 in copper, TiN and AuAl₂, and in an earlier test by 38 in VN."}, "notes": ["The spectrum is that of independent particles, without local fields or spin–orbit coupling. The free electrons' damping isn't calculated, but taken as 0.1 eV. The transitions between bands are smeared by 0.1 eV, and their lifetimes, which would smooth peaks and dips, are left out.", "A reflectance is a flat surface's at normal incidence, and the colour is that of its mirror reflection in daylight. They and ε are means over polarisations. The film is free-standing and has that mean ε, and the sunlight is AM1.5G. The sphere is far smaller than the wavelength, and a value for a range is a mean over photon energy.", "r²SCAN+rVV10 misplaces the f levels of La, so the transitions from or to them are unreliable.", "The lowest plasmon is taken as the first energy at which ε₁ rises through zero with an ε₂ under 2, or under 5 if that zero is sharp. The strongest peak of energy loss can lie far higher. Over 8 eV ε₁ often grazes zero, so the plasmon can be many eV wide, and another zero could have counted. Its energy hasn't been tested against measurement."], "caution": "The crystal's structure or ground state is in some doubt; see the notes after the results.", "values": {"unscreened_plasma_energy_of_free_electrons_eV": 2.25, "least_unscreened_plasma_energy_over_polarisations_eV": 1.9, "polarisation_of_plasmon_and_onset": "along c", "lowest_plasmon_eV": 13.64, "interband_onset_eV": null, "reflectance_percent": {"450 nm": 35, "550 nm": 31, "633 nm": 26, "650 nm": 25}, "permittivity_at_633_nm": {"ε1": 7.9, "ε2": 3.9}, "interband_ε2": {"0.5 eV": 35, "0.75 eV": 15, "1 eV": 6.0, "1.25 eV": 3.6, "1.5 eV": 4.9, "2 eV": 3.9, "3 eV": 8.6, "5 eV": 11}, "colour_CIELAB": {"L*": 62, "a*": -5, "b*": -6, "C*": 8}, "sunlight_absorbed_by_an_opaque_piece_percent": 65, "daylight_through_a_10_nm_film_percent": 53, "width_of_hyperbolic_range_eV": 0.0, "absorption_of_a_small_sphere_in_water_um2_per_um3": {"400 to 700 nm": 8.8, "700 to 1350 nm": 10}, "mean_interband_ε2_from_800_to_2500_nm": 10}, "structure": {"cell": {"a": 9.236, "b": 12.893, "c": 4.361}, "sites": [["La", "4g", 0.2928, 0, 0], ["La", "4j", 0, 0.261, 0.5], ["Ir", "2c", 0.5, 0, 0.5], ["Te", "2d", 0, 0, 0.5], ["Te", "4e", 0.25, 0.25, 0]], "relaxed_in": "r²SCAN+rVV10", "starting_structure": "a calculated one from the Alexandria database"}, "ground_state": {"method": "r²SCAN+rVV10", "program": "dft", "energy_above_hull_meV_per_atom": 35, "magnetic_order": "none"}, "notes_on_the_results": {"notes": ["The free electrons' plasma energy is 2.25 eV (2.2 along a, 1.9 along b and 2.6 along c). The plasmon is given for light polarised along c, where the crystal conducts best. That polarisation's ε₁ first rises through zero at 1.28 eV, but with an ε₂ of 4.2 that is too damped to count as a plasmon. With such a loss a zero counts only if its width is under a fifth of its energy, and this one's width is 0.42 eV. The lowest zero that is sharp, or has little loss, is the plasmon at 13.64 eV. By axis, the lowest plasmons are: 1.16 eV along a, none under 8 eV (a zero at 0.48 eV is too damped) along b and none under 8 eV (a zero at 1.28 eV is too damped) along c.", "Up to 8 eV, the mean ε₂ of the transitions between bands has local peaks of 5.6 at 1.6 eV and 11 at 4.0 eV. For light polarised along c, the ε₂ of the transitions between bands is already over 1 at 0.3 eV, the lowest energy that is looked at, so no onset is given. A clear window, in which it stays under 1 just above the plasmon, is looked for only where the plasmon lies under 5 eV.", "At 633 nm, depending on the polarisation, it reflects 24% along a, 26% along b and 27% along c, a contrast of 3 points.", "Between 0.5 and 5 eV, a small sphere of it in water absorbs with its most prominent peak at 1.07 eV, where its cross-section for each volume is 17 μm² per μm³ and ε is −2.5 + 3.5i for the polarisation that absorbs most. By 5 eV that cross-section has risen further, to 42. The sphere's plasmon needs ε₁ near −3.5 and a small ε₂.", "From 0.49 eV to 1.27 eV, ε₁ is negative for one polarisation and positive for another, and that is the widest of several such stretches. But to count as hyperbolic it has to be larger in size than ε₂ in both, and no such range is 0.05 eV wide. Within that stretch it comes nearest at 1.08 eV, where ε is −2.2 + 3.4i along a, 4.6 + 5.2i along b and −5.6 + 6.2i along c.", "The remaining notes are on the crystal's structure and ground state.", "Another structure of this formula, one built by analogy with a form of La₄GaTe₃, in space group P2/c, lies 28 meV per atom below the crystal."]}, "run_times": {"this_property": ["r²SCAN+rVV10 single point with independent-particle optics (8 atoms, 240 k-points, 123 empty bands): 44 min on 4 vCPUs (AMD EPYC)."]}}